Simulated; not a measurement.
{"formula": "Cs3Tl3PbCl8", "space_group": "R-3m", "property": "Bader charges", "method": {"name": "r²SCAN+rVV10, with Bader's analysis of the density", "program": "our DFT code", "known_error": "In our tests on over 100 crystals, our DFT code's and VASP's mean charges of an element differed by 0.01 e in the median, and by about 0.3 e at most, in perchlorates, where our DFT code's match a calculation with all the electrons."}, "notes": ["A Bader charge is not an oxidation state: in a salt it's usually smaller, and in an alloy it also counts how the atoms share the space.", "Our own script averages the atoms' charges, and gives any maximum of the density on a bond between two like atoms of a non-metal or metalloid to those atoms.", "The values leave out spin–orbit coupling.", "The remaining notes are on the crystal's structure and ground state.", "Without spin–orbit coupling, the gap in r²SCAN+rVV10 of a halide of Tl or Pb is typically about 10% too narrow.", "With spin–orbit coupling a gap in r²SCAN+rVV10 is usually too narrow, so it needn't be nearer the real one than the gap without."], "values": {"mean_charges_e": {"Cs": 0.86, "Tl": 0.74, "Pb": 1.31, "Cl": -0.76}, "mean_basin_volumes_Å3": {"Cs": 38.4, "Tl": 33.3, "Pb": 24.3, "Cl": 35.1}}, "structure": {"cell": {"a": 9.11, "c": 23.945}, "sites": [["Cs", "9d", 0.5, 0, 0.5], ["Tl", "9e", 0.5, 0, 0], ["Pb", "3a", 0, 0, 0], ["Cl", "6c", 0, 0, 0.2574], ["Cl", "18h", 0.1511, 0.8489, 0.0695]], "relaxed_in": "r²SCAN+rVV10", "starting_structure": "a calculated one from the Alexandria database"}, "ground_state": {"method": "r²SCAN+rVV10", "program": "our DFT code", "energy_above_hull_meV_per_atom": 57, "magnetic_order": "none"}, "notes_on_the_results": {"notes": ["The basins leave out 9% of the cell, where the density is under 0.001 electrons per bohr³."]}, "run_times": {"this_property": ["Our DFT code, r²SCAN+rVV10 single point with Bader charges (15 atoms, 4×4×4 k-mesh): 55 s on 4 vCPUs (Intel Xeon)."]}}